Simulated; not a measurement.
{"material": "VNi₃ on AlGaN₂(000-1)", "family": "contacts to nitride semiconductors", "design": {"semiconductor": "AlGaN2", "face": "(000-1)", "contact": "VNi3"}, "name": "VNi₃ on AlGaN₂(000-1)", "semiconductor": "AlGaN2", "semiconductor_face": "(000-1)", "contact": "VNi3", "contact_structure": "relaxed from COD 1537762", "contact_space_group": "I4/mmm", "spin": "none, so any magnetic order is left out", "terminating_element": null, "segregated_element": null, "method": "Periodic cells of alternating semiconductor and contact, each with two interfaces and its own orientation of the contact, which takes the strain. The learned potential PET-MAD chose each cell's endings and arrangement. Our DFT code then relaxed all but the semiconductor's middle in r²SCAN (PAW, 480 eV). A barrier joins r²SCAN's Fermi level to the bulk's HSE06 band edges through the electrostatic potential in that middle, with spin–orbit coupling in the valence edge. It is the named face's, and the interface energy is the mean of that face's and the opposite one's. The interface energy is against the bulk semiconductor and the strained contact, whose strain energy is the learned potential's, at the chemical potentials given, which are in the middle of any range that is left free, and against the pure element for any added atoms. That with no reservoir has each cell at the potentials that favour it least, of those that the two crystals allow with the difference between the two mixed elements held as given. A relaxation has settled once its forces are under 0.12 eV/Å and the next step promises under 0.03 eV, or once they are under 0.35 eV/Å and two steps have gained under 0.03 eV.", "check_against_measurements": {"summary": "This method failed its comparison with measurements on such contacts. Against published electron barriers of 13 contacts on GaN and AlN, it was 1.16 eV off (root mean square), though studies of n-type and p-type layers differ by more than that among themselves. Within one study, the difference between two contacts was 1.00 eV off, which is worse than the 0.42 eV of predicting none. AlGaN₂, BN, most compounds and interface energies are unchecked. That comparison came before the search was made to favour stoichiometric faces, and a rerun of most of its cases was still worse than predicting none. The calculated gaps of GaN and AlN are 3.15 and 5.61 eV, against a measured 3.43 (Liu et al., MRS Proceedings) and 6.02 (Physical Review B 82, 075208, 2010). So these values are this method's, and aren't known to be a real contact's.", "properties": {}}, "notes": ["across this face the ordered alloy is a stack of pure planes, and each face is tried with only three of its four endings, so which parent compound's layer the contact meets, and a surplus of up to a plane, needn't be a preference", "on this polar face the barrier is rough, as the potential's slope in the semiconductor's middle is followed in a straight line to the face", "every interface is clean and at 0 K; the search lets the outer 3 to 4 Å of each crystal mix, which for a reactive metal can take up most or all of the contact, as that may be only 11 Å thick", "the search is short and can miss the lowest arrangement, and the barriers have no image lowering or band bending", "the k-mesh is shifted to leave out the zone's centre, so states at a band's very edge aren't sampled; a negative barrier means that the Fermi level lies in the band, and its size is rough", "VASP supplied the band edges' small steps from the k-mesh to the true extrema, and the spin–orbit shift", "the two mixed elements' chemical potentials differ as the energies of formation of AlN and GaN do, or as nearly as the contact allows", "in choosing the cells, any more or less N than a stoichiometric face has was priced at whichever end of the semiconductor's range of chemical potentials favours it least", "AlGaN₂ is an ordered crystal, which stands for the alloy with equal parts", "the search could add or remove outer atoms, so the element that meets the contact needn't be the one that usually ends this face"], "caution": "Some of these results are doubtful; see the notes after them.", "electron_barrier_eV": 1.98, "hole_barrier_eV": 2.2, "hse06_band_gap_eV": 4.18, "interface_energy_J_per_m2": 1.94, "interface_energy_with_no_reservoir_J_per_m2": 2.57, "values_are": "means over the cells", "cells_without_a_result": 0, "barrier_standard_error_eV": 0.14, "barrier_standard_error_is": "from the 0.27 eV by which such a contact's cells usually scatter", "chemical_potentials_against_the_elements_eV": {"Al": -2.6, "Ga": -0.65, "N": -0.65, "V": -0.45, "Ni": -0.15}, "cells": [{"contact_face": "(103)", "contact_strains_percent": [4.1, -0.7], "area_angstrom2": 68.5, "formula": "Al32Ga33N68Ni53V18", "electron_barrier_eV": 2.16, "hole_barrier_eV": 2.03, "interface_energy_J_per_m2": 2.34, "rough_electron_barrier_at_the_opposite_face_eV": 1.81, "k_mesh": [4, 4, 1], "largest_force_eV_per_angstrom": 0.068, "relaxation_settled": true, "thickest_mixed_layer_angstrom": 0.8, "contact_atoms": 71, "contact_atoms_over_3.6_angstrom_from_the_semiconductors": 38, "structure_from_the_learned_potential": {"lattice_angstrom": [[6.291, 5.448, 0.0], [-6.291, 5.448, 0.0], [3.785, -1.344, 32.947]], "species": ["V", "V", "V", "Ni", "Ni", "Ni", "Ni", "Ni", "Ni", "Ni", "Ni", "Ni", "V", "V", "V", "N", "Ni", "Ni", "Ga", "N", "Ni", "Ni", "N", "N", "Ni", "Ga", "Ga", "Ga", "Ga", "Ga", "Ga", "Ga", "N", "N", "N", "Ga", "N", "N", "N", "N", "N", "Al", "Al", "Al", "Al", "Al", "Al", "Al", "Al", "N", "N", "N", "N", "N", "N", "N", "N", "Ga", "Ga", "Ga", "Ga", "Ga", "Ga", "Ga", "Ga", "N", "N", "N", "N", "N", "N", "N", "N", "Al", "Al", "Al", "Al", "Al", "Al", "Al", "Al", "N", "N", "N", "N", "N", "N", "N", "N", "Ga", "Ga", "Ga", "Ga", "Ga", "Ga", "Ga", "Ga", "N", "N", "N", "N", "N", "N", "N", "N", "Al", "Al", "Al", "Al", "Al", "Al", "Al", "Al", "N", "N", "N", "N", "N", "N", "N", "N", "Ga", "Ga", "Ga", "Ga", "Ga", "Ga", "Ga", "Ga", "N", "N", "N", "N", "N", "N", "N", "N", "Al", "Al", "Al", "Al", "Al", "Al", "Al", "Al", "N", "N", "N", "N", "N", "N", "N", "N", "Ni", "Ni", "Ni", "V", "V", "V", "Ni", "Ni", "Ni", "Ni", "Ni", "Ni", "Ni", "Ni", "Ni", "V", "V", "V", "Ni", "Ni", "Ni", "Ni", "Ni", "Ni", "Ni", "Ni", "Ni", "V", "V", "V", "Ni", "Ni", "Ni", "Ni", "Ni", "Ni", "Ni", "Ni", "Ni", "V", "V", "V", "Ni", "Ni", "Ni", "Ni", "Ni", "Ni", "Ni", "Ni", "Ni"], "cartesian_positions_angstrom": [[2.979, 3.926, -12.94], [2.931, 7.594, -12.877], [-3.391, 5.713, -12.852], [-0.884, 5.717, -12.435], [-0.877, 2.154, -12.428], [-0.976, 9.369, -12.277], [1.552, 2.112, -11.866], [-4.805, 3.928, -11.731], [1.581, 5.741, -11.692], [-2.386, 3.929, -11.617], [4.03, 5.84, -11.412], [-2.363, 7.422, -11.368], [0.184, 3.929, -11.089], [0.115, 0.292, -10.648], [0.048, 7.486, -10.667], [0.178, 9.324, -10.196], [2.719, 7.684, -10.478], [-3.774, 5.738, -10.411], [2.894, 3.989, -10.429], [1.406, 6.521, -9.905], [-1.422, 5.043, -9.903], [-1.255, 2.618, -9.881], [-1.424, 6.871, -9.791], [4.895, 6.204, -9.771], [1.385, 2.456, -9.527], [1.575, 6.36, -7.96], [-3.064, 3.632, -8.075], [-4.717, 6.233, -7.938], [-0.079, 3.68, -7.972], [4.718, 6.313, -7.832], [3.13, 3.642, -7.95], [-1.575, 6.439, -7.836], [1.542, 2.692, -7.334], [1.602, 8.211, -7.366], [-3.116, 5.426, -7.272], [0.026, 9.098, -8.038], [3.112, 5.447, -7.269], [0.008, 5.477, -7.268], [-1.586, 2.693, -7.224], [0.004, -0.052, -7.245], [-1.553, 8.259, -7.28], [-3.139, 5.436, -5.364], [-1.564, 8.198, -5.371], [-1.577, 2.721, -5.347], [0.007, 5.454, -5.369], [1.586, 8.186, -5.418], [0.007, -0.02, -5.355], [1.559, 2.711, -5.398], [3.131, 5.446, -5.367], [-4.715, 6.351, -4.824], [3.13, 3.624, -4.828], [-3.147, 3.631, -4.808], [-1.573, 6.366, -4.828], [0.014, 9.069, -4.809], [4.718, 6.342, -4.814], [0.003, 3.633, -4.818], [1.573, 6.373, -4.825], [-4.718, 6.356, -2.846], [3.145, 3.632, -2.846], [-3.145, 3.632, -2.846], [-1.573, 6.356, -2.846], [0.0, 9.08, -2.846], [4.718, 6.356, -2.846], [0.0, 3.632, -2.846], [1.573, 6.356, -2.846], [-3.145, 5.448, -2.178], [-1.573, 8.172, -2.178], [-1.573, 2.724, -2.178], [0.0, 5.448, -2.178], [1.573, 8.172, -2.178], [0.0, 0.0, -2.178], [1.573, 2.724, -2.178], [3.145, 5.448, -2.178], [-3.145, 5.448, -0.286], [-1.573, 8.172, -0.286], [-1.573, 2.724, -0.286], [0.0, 5.448, -0.286], [1.573, 8.172, -0.286], [0.0, 0.0, -0.286], [1.573, 2.724, -0.286], [3.145, 5.448, -0.286], [-4.718, 6.356, 0.286], [3.145, 3.632, 0.286], [-3.145, 3.632, 0.286], [-1.573, 6.356, 0.286], [0.0, 9.08, 0.286], [4.718, 6.356, 0.286], [0.0, 3.632, 0.286], [1.573, 6.356, 0.286], [-4.718, 6.356, 2.252], [3.145, 3.632, 2.252], [-3.145, 3.632, 2.252], [-1.573, 6.356, 2.252], [0.0, 9.08, 2.252], [4.718, 6.356, 2.252], [0.0, 3.632, 2.252], [1.573, 6.356, 2.252], [-3.145, 5.448, 2.919], [-1.573, 8.172, 2.919], [-1.573, 2.724, 2.919], [0.0, 5.448, 2.919], [1.573, 8.172, 2.919], [0.0, 0.0, 2.919], [1.573, 2.724, 2.919], [3.145, 5.448, 2.919], [-3.146, 5.445, 4.811], [-1.574, 8.171, 4.809], [-1.574, 2.726, 4.814], [0.006, 5.447, 4.805], [1.581, 8.175, 4.81], [0.004, 0.004, 4.802], [1.566, 2.724, 4.806], [3.146, 5.448, 4.811], [-4.72, 6.358, 5.4], [3.134, 3.628, 5.381], [-3.142, 3.634, 5.412], [-1.569, 6.348, 5.375], [0.004, 9.085, 5.372], [4.724, 6.354, 5.394], [-0.005, 3.634, 5.401], [1.575, 6.358, 5.393], [0.017, 9.083, 7.312], [-1.564, 6.342, 7.32], [-0.012, 3.638, 7.36], [4.738, 6.352, 7.348], [-4.722, 6.364, 7.359], [3.108, 3.622, 7.331], [1.584, 6.362, 7.35], [-3.147, 3.648, 7.387], [-1.572, 8.177, 7.909], [-3.14, 5.486, 8.031], [3.166, 5.44, 7.992], [0.007, 5.456, 8.037], [1.562, 8.174, 8.023], [-1.569, 2.712, 8.049], [1.532, 2.723, 8.057], [0.009, 10.875, 8.053], [-1.609, 8.161, 9.743], [3.172, 5.372, 9.862], [0.043, 5.544, 9.928], [-3.137, 5.535, 9.939], [-1.614, 2.738, 9.933], [1.593, 8.156, 9.924], [0.06, 10.822, 9.935], [1.501, 2.717, 9.972], [3.12, 3.574, 10.346], [-3.172, 3.682, 10.356], [-1.529, 6.447, 10.512], [1.67, 6.349, 10.45], [-0.053, 8.984, 10.515], [4.767, 6.325, 10.545], [-4.753, 6.358, 10.577], [-0.072, 3.718, 10.585], [-2.905, 8.074, 12.003], [2.8, 6.37, 12.089], [-2.971, 4.263, 12.147], [-0.553, 8.186, 12.251], [-0.647, 4.198, 12.369], [-0.971, 0.834, 12.407], [-4.656, 6.249, 12.632], [1.751, 4.328, 12.94], [1.658, 8.139, 13.019], [-2.136, 6.191, 13.262], [4.159, 4.478, 13.296], [-2.157, 2.512, 13.432], [0.259, 6.188, 13.729], [0.228, 9.926, 13.793], [0.246, 2.554, 13.8], [2.671, 2.515, 14.278], [-3.668, 4.482, 14.364], [2.644, 6.209, 14.383], [-1.188, 8.039, 14.695], [-1.209, 4.385, 14.803], [5.088, 6.217, 14.873], [1.22, 4.381, 15.263], [1.196, 8.042, 15.31], [-5.036, 6.238, 15.194], [-2.649, 2.593, 15.836], [-2.591, 6.216, 15.753], [3.67, 4.388, 15.749], [-0.202, 9.856, 16.239], [-0.212, 2.595, 16.267], [-0.184, 6.199, 16.188], [-4.058, 4.414, 16.74], [2.251, 2.574, 16.672], [2.226, 6.21, 16.758], [-1.626, 4.387, 17.254], [-1.586, 8.035, 17.148], [4.658, 6.227, 17.277], [0.828, 8.034, 17.696], [0.821, 0.778, 17.663], [0.827, 4.39, 17.685], [3.275, 4.403, 18.152], [3.245, 8.028, 18.268], [-3.014, 6.216, 18.158], [-0.602, 9.865, 18.687], [-0.617, 2.583, 18.709], [-0.597, 6.198, 18.631], [-4.459, 4.422, 19.16], [1.876, 2.586, 19.06], [1.835, 6.203, 19.193], [-1.96, 8.035, 19.562], [4.27, 6.209, 19.731], [-2.038, 4.394, 19.724]]}, "structure_relaxed_in_r2scan": {"lattice_angstrom": [[6.291, 5.448, 0.0], [-6.291, 5.448, 0.0], [3.742, -1.367, 32.982]], "species": ["V", "V", "V", "Ni", "Ni", "Ni", "Ni", "Ni", "Ni", "Ni", "Ni", "Ni", "V", "V", "V", "N", "Ni", "Ni", "Ga", "N", "Ni", "Ni", "N", "N", "Ni", "Ga", "Ga", "Ga", "Ga", "Ga", "Ga", "Ga", "N", "N", "N", "Ga", "N", "N", "N", "N", "N", "Al", "Al", "Al", "Al", "Al", "Al", "Al", "Al", "N", "N", "N", "N", "N", "N", "N", "N", "Ga", "Ga", "Ga", "Ga", "Ga", "Ga", "Ga", "Ga", "N", "N", "N", "N", "N", "N", "N", "N", "Al", "Al", "Al", "Al", "Al", "Al", "Al", "Al", "N", "N", "N", "N", "N", "N", "N", "N", "Ga", "Ga", "Ga", "Ga", "Ga", "Ga", "Ga", "Ga", "N", "N", "N", "N", "N", "N", "N", "N", "Al", "Al", "Al", "Al", "Al", "Al", "Al", "Al", "N", "N", "N", "N", "N", "N", "N", "N", "Ga", "Ga", "Ga", "Ga", "Ga", "Ga", "Ga", "Ga", "N", "N", "N", "N", "N", "N", "N", "N", "Al", "Al", "Al", "Al", "Al", "Al", "Al", "Al", "N", "N", "N", "N", "N", "N", "N", "N", "Ni", "Ni", "Ni", "V", "V", "V", "Ni", "Ni", "Ni", "Ni", "Ni", "Ni", "Ni", "Ni", "Ni", "V", "V", "V", "Ni", "Ni", "Ni", "Ni", "Ni", "Ni", "Ni", "Ni", "Ni", "V", "V", "V", "Ni", "Ni", "Ni", "Ni", "Ni", "Ni", "Ni", "Ni", "Ni", "V", "V", "V", "Ni", "Ni", "Ni", "Ni", "Ni", "Ni", "Ni", "Ni", "Ni"], "cartesian_positions_angstrom": [[2.955, 3.945, -12.945], [2.927, 7.614, -12.894], [-3.406, 5.724, -12.88], [-0.907, 5.738, -12.469], [-0.885, 2.169, -12.473], [-0.994, 9.374, -12.362], [1.559, 2.127, -11.91], [-4.816, 3.945, -11.796], [1.562, 5.763, -11.663], [-2.406, 3.952, -11.645], [4.035, 5.841, -11.414], [-2.352, 7.441, -11.395], [0.155, 3.957, -11.125], [0.095, 0.23, -10.679], [0.054, 7.545, -10.649], [0.254, 9.335, -10.091], [2.69, 7.694, -10.499], [-3.82, 5.772, -10.436], [2.854, 3.993, -10.429], [1.393, 6.532, -9.897], [-1.453, 5.048, -9.912], [-1.283, 2.584, -9.971], [-1.424, 6.861, -9.822], [4.908, 6.188, -9.765], [1.297, 2.435, -9.588], [1.574, 6.359, -7.967], [-3.057, 3.62, -8.089], [-4.708, 6.249, -7.968], [-0.087, 3.672, -8.027], [4.726, 6.313, -7.839], [3.116, 3.644, -7.97], [-1.57, 6.434, -7.866], [1.539, 2.698, -7.318], [1.609, 8.201, -7.343], [-3.113, 5.422, -7.275], [0.039, 9.104, -8.019], [3.117, 5.45, -7.262], [0.01, 5.469, -7.268], [-1.579, 2.695, -7.218], [0.016, -0.041, -7.234], [-1.56, 8.251, -7.282], [-3.14, 5.437, -5.376], [-1.569, 8.197, -5.382], [-1.575, 2.723, -5.354], [0.007, 5.449, -5.378], [1.587, 8.183, -5.42], [0.01, -0.016, -5.359], [1.557, 2.712, -5.408], [3.132, 5.445, -5.372], [-4.712, 6.353, -4.808], [3.131, 3.626, -4.815], [-3.146, 3.632, -4.797], [-1.571, 6.366, -4.819], [0.012, 9.07, -4.801], [4.718, 6.343, -4.8], [0.003, 3.633, -4.803], [1.573, 6.369, -4.811], [-4.718, 6.356, -2.846], [3.145, 3.632, -2.846], [-3.145, 3.632, -2.846], [-1.573, 6.356, -2.846], [0.0, 9.08, -2.846], [4.718, 6.356, -2.846], [0.0, 3.632, -2.846], [1.573, 6.356, -2.846], [-3.145, 5.448, -2.178], [-1.573, 8.172, -2.178], [-1.573, 2.724, -2.178], [0.0, 5.448, -2.178], [1.573, 8.172, -2.178], [0.0, 0.0, -2.178], [1.573, 2.724, -2.178], [3.145, 5.448, -2.178], [-3.145, 5.448, -0.286], [-1.573, 8.172, -0.286], [-1.573, 2.724, -0.286], [0.0, 5.448, -0.286], [1.573, 8.172, -0.286], [0.0, 0.0, -0.286], [1.573, 2.724, -0.286], [3.145, 5.448, -0.286], [-4.718, 6.356, 0.286], [3.145, 3.632, 0.286], [-3.145, 3.632, 0.286], [-1.573, 6.356, 0.286], [0.0, 9.08, 0.286], [4.718, 6.356, 0.286], [0.0, 3.632, 0.286], [1.573, 6.356, 0.286], [-4.718, 6.356, 2.252], [3.145, 3.632, 2.252], [-3.145, 3.632, 2.252], [-1.573, 6.356, 2.252], [0.0, 9.08, 2.252], [4.718, 6.356, 2.252], [0.0, 3.632, 2.252], [1.573, 6.356, 2.252], [-3.145, 5.448, 2.919], [-1.573, 8.172, 2.919], [-1.573, 2.724, 2.919], [0.0, 5.448, 2.919], [1.573, 8.172, 2.919], [0.0, 0.0, 2.919], [1.573, 2.724, 2.919], [3.145, 5.448, 2.919], [-3.141, 5.446, 4.82], [-1.57, 8.174, 4.817], [-1.57, 2.728, 4.82], [0.009, 5.449, 4.812], [1.585, 8.174, 4.815], [0.008, 0.005, 4.807], [1.57, 2.725, 4.811], [3.151, 5.45, 4.817], [-4.716, 6.361, 5.389], [3.138, 3.632, 5.376], [-3.138, 3.633, 5.405], [-1.562, 6.352, 5.37], [0.012, 9.088, 5.364], [4.73, 6.357, 5.39], [0.002, 3.636, 5.392], [1.581, 6.358, 5.389], [0.031, 9.087, 7.315], [-1.55, 6.347, 7.328], [-0.001, 3.64, 7.36], [4.752, 6.353, 7.354], [-4.714, 6.37, 7.357], [3.12, 3.626, 7.337], [1.597, 6.361, 7.358], [-3.136, 3.645, 7.392], [-1.558, 8.186, 7.896], [-3.133, 5.485, 7.996], [3.182, 5.442, 7.989], [0.023, 5.454, 8.023], [1.573, 8.173, 8.014], [-1.554, 2.712, 8.036], [1.546, 2.728, 8.045], [0.025, 10.88, 8.042], [-1.586, 8.159, 9.742], [3.202, 5.375, 9.874], [0.045, 5.548, 9.931], [-3.116, 5.538, 9.912], [-1.597, 2.74, 9.936], [1.61, 8.161, 9.933], [0.09, 10.83, 9.94], [1.512, 2.725, 9.974], [3.14, 3.571, 10.344], [-3.151, 3.697, 10.323], [-1.531, 6.441, 10.423], [1.686, 6.344, 10.43], [-0.035, 8.992, 10.5], [4.803, 6.333, 10.536], [-4.717, 6.365, 10.554], [-0.059, 3.724, 10.591], [-2.894, 8.057, 11.987], [2.716, 6.365, 12.1], [-3.001, 4.235, 12.138], [-0.505, 8.296, 12.266], [-0.665, 4.165, 12.373], [-0.989, 0.842, 12.41], [-4.672, 6.244, 12.616], [1.739, 4.292, 12.947], [1.649, 8.145, 13.071], [-2.164, 6.176, 13.299], [4.135, 4.475, 13.291], [-2.19, 2.485, 13.438], [0.249, 6.178, 13.734], [0.206, 9.947, 13.799], [0.215, 2.536, 13.814], [2.665, 2.508, 14.272], [-3.662, 4.486, 14.358], [2.632, 6.182, 14.405], [-1.212, 8.035, 14.695], [-1.226, 4.373, 14.806], [5.064, 6.203, 14.886], [1.188, 4.378, 15.27], [1.152, 8.023, 15.339], [-5.051, 6.235, 15.195], [-2.677, 2.579, 15.839], [-2.615, 6.212, 15.764], [3.642, 4.378, 15.753], [-0.223, 9.852, 16.267], [-0.234, 2.576, 16.284], [-0.204, 6.191, 16.197], [-4.085, 4.406, 16.747], [2.224, 2.568, 16.674], [2.204, 6.199, 16.762], [-1.656, 4.378, 17.249], [-1.612, 8.03, 17.149], [4.627, 6.215, 17.29], [0.798, 8.028, 17.729], [0.789, 0.766, 17.683], [0.79, 4.385, 17.695], [3.235, 4.394, 18.152], [3.214, 8.02, 18.252], [-3.054, 6.211, 18.152], [-0.64, 9.856, 18.696], [-0.656, 2.577, 18.711], [-0.642, 6.193, 18.627], [-4.49, 4.407, 19.166], [1.839, 2.58, 19.068], [1.798, 6.19, 19.187], [-2.01, 8.032, 19.569], [4.215, 6.195, 19.749], [-2.088, 4.387, 19.722]]}}, {"contact_face": "(110)", "contact_strains_percent": [1.5, -4.0], "area_angstrom2": 68.5, "formula": "Al32Ga33N68Ni64V25", "electron_barrier_eV": 2.12, "hole_barrier_eV": 2.07, "interface_energy_J_per_m2": 2.23, "rough_electron_barrier_at_the_opposite_face_eV": 1.82, "k_mesh": [4, 4, 1], "largest_force_eV_per_angstrom": 0.096, "relaxation_settled": true, "thickest_mixed_layer_angstrom": 0.4, "contact_atoms": 89, "contact_atoms_over_3.6_angstrom_from_the_semiconductors": 55, "structure_from_the_learned_potential": {"lattice_angstrom": [[6.291, 5.448, 0.0], [-6.291, 5.448, 0.0], [5.661, 0.469, 35.67]], "species": ["V", "V", "V", "Ni", "V", "Ni", "Ni", "Ni", "Ni", "Ni", "Ni", "Ni", "Ni", "Ni", "Ni", "Ni", "V", "Ni", "Ni", "V", "Ni", "Ni", "V", "N", "N", "V", "N", "N", "Ga", "V", "Ga", "Ga", "N", "Ga", "Ga", "N", "Ga", "Ga", "N", "N", "N", "N", "Ga", "N", "N", "Ga", "Al", "Al", "Al", "Al", "Al", "Al", "Al", "Al", "N", "N", "N", "N", "N", "N", "N", "N", "Ga", "Ga", "Ga", "Ga", "Ga", "Ga", "Ga", "Ga", "N", "N", "N", "N", "N", "N", "N", "N", "Al", "Al", "Al", "Al", "Al", "Al", "Al", "Al", "N", "N", "N", "N", "N", "N", "N", "N", "Ga", "Ga", "Ga", "Ga", "Ga", "Ga", "Ga", "Ga", "N", "N", "N", "N", "N", "N", "N", "N", "Al", "Al", "Al", "Al", "Al", "Al", "Al", "Al", "N", "N", "N", "N", "N", "N", "N", "N", "Ga", "Ga", "Ga", "Ga", "Ga", "Ga", "Ga", "Ga", "N", "N", "N", "N", "N", "N", "N", "N", "Al", "Al", "Al", "Al", "Al", "Al", "Al", "Al", "N", "N", "N", "N", "N", "N", "N", "N", "V", "V", "Ni", "Ni", "V", "Ni", "Ni", "V", "Ni", "Ni", "Ni", "Ni", "Ni", "Ni", "Ni", "Ni", "Ni", "V", "Ni", "Ni", "V", "V", "V", "Ni", "Ni", "Ni", "Ni", "Ni", "Ni", "Ni", "Ni", "Ni", "Ni", "Ni", "Ni", "Ni", "V", "V", "V", "V", "Ni", "Ni", "Ni", "Ni", "Ni", "Ni", "Ni", "Ni", "Ni", "Ni", "Ni", "Ni", "V", "V", "V", "V", "Ni", "Ni", "Ni", "Ni", "Ni", "Ni", "Ni", "Ni"], "cartesian_positions_angstrom": [[0.713, 1.843, -13.407], [-0.923, 5.864, -13.436], [3.902, 4.552, -13.414], [-3.264, 6.586, -13.367], [-4.047, 3.114, -13.231], [-0.079, 9.298, -13.344], [-1.692, 2.489, -13.273], [1.502, 5.171, -13.412], [-2.51, 4.553, -12.245], [2.376, 3.236, -12.29], [0.661, 7.012, -12.113], [-0.124, 3.945, -12.176], [-4.843, 5.242, -12.118], [-0.859, 0.539, -12.072], [-1.61, 7.838, -12.175], [3.032, 6.474, -12.147], [0.065, 8.993, -10.932], [0.778, 2.08, -10.948], [4.113, 4.569, -10.732], [-3.076, 7.366, -10.412], [-3.693, 4.347, -10.206], [-1.118, 5.706, -10.569], [1.488, 4.743, -10.549], [4.783, 6.393, -10.0], [-4.468, 6.261, -9.822], [-1.674, 2.759, -10.638], [2.837, 3.637, -9.734], [-0.168, 3.893, -10.044], [2.016, 7.411, -10.212], [0.108, 0.046, -9.704], [-1.567, 6.335, -8.136], [-3.192, 3.64, -7.97], [-1.583, 2.753, -7.305], [3.154, 3.643, -7.82], [-0.016, 3.667, -7.96], [0.012, -0.002, -7.459], [1.573, 6.321, -7.961], [0.015, 8.938, -8.091], [-1.564, 8.139, -7.297], [-3.084, 5.439, -7.233], [1.534, 2.766, -7.241], [3.154, 5.455, -7.233], [4.638, 6.401, -7.901], [-0.014, 5.457, -7.292], [1.56, 8.142, -7.236], [-4.598, 6.408, -7.777], [-3.115, 5.44, -5.353], [-1.56, 8.155, -5.391], [-1.575, 2.737, -5.379], [-0.006, 5.46, -5.385], [1.569, 8.167, -5.364], [0.002, -0.017, -5.431], [1.555, 2.738, -5.344], [3.145, 5.453, -5.342], [-4.725, 6.346, -4.849], [3.15, 3.625, -4.82], [-3.145, 3.624, -4.806], [-1.564, 6.36, -4.798], [-0.004, 9.089, -4.83], [4.738, 6.356, -4.846], [-0.012, 3.643, -4.811], [1.57, 6.35, -4.802], [-4.718, 6.356, -2.846], [3.145, 3.632, -2.846], [-3.145, 3.632, -2.846], [-1.573, 6.356, -2.846], [0.0, 9.08, -2.846], [4.718, 6.356, -2.846], [0.0, 3.632, -2.846], [1.573, 6.356, -2.846], [-3.145, 5.448, -2.178], [-1.573, 8.172, -2.178], [-1.573, 2.724, -2.178], [0.0, 5.448, -2.178], [1.573, 8.172, -2.178], [0.0, 0.0, -2.178], [1.573, 2.724, -2.178], [3.145, 5.448, -2.178], [-3.145, 5.448, -0.286], [-1.573, 8.172, -0.286], [-1.573, 2.724, -0.286], [0.0, 5.448, -0.286], [1.573, 8.172, -0.286], [0.0, 0.0, -0.286], [1.573, 2.724, -0.286], [3.145, 5.448, -0.286], [-4.718, 6.356, 0.286], [3.145, 3.632, 0.286], [-3.145, 3.632, 0.286], [-1.573, 6.356, 0.286], [0.0, 9.08, 0.286], [4.718, 6.356, 0.286], [0.0, 3.632, 0.286], [1.573, 6.356, 0.286], [-4.718, 6.356, 2.252], [3.145, 3.632, 2.252], [-3.145, 3.632, 2.252], [-1.573, 6.356, 2.252], [0.0, 9.08, 2.252], [4.718, 6.356, 2.252], [0.0, 3.632, 2.252], [1.573, 6.356, 2.252], [-3.145, 5.448, 2.919], [-1.573, 8.172, 2.919], [-1.573, 2.724, 2.919], [0.0, 5.448, 2.919], [1.573, 8.172, 2.919], [0.0, 0.0, 2.919], [1.573, 2.724, 2.919], [3.145, 5.448, 2.919], [-3.14, 5.448, 4.808], [-1.572, 8.174, 4.804], [-1.568, 2.72, 4.806], [0.005, 5.45, 4.806], [1.576, 8.17, 4.809], [-0.008, -0.001, 4.805], [1.57, 2.728, 4.805], [3.147, 5.452, 4.809], [-4.728, 6.356, 5.368], [3.142, 3.636, 5.392], [-3.136, 3.625, 5.383], [-1.564, 6.36, 5.383], [-0.0, 9.078, 5.39], [4.714, 6.358, 5.418], [-0.003, 3.634, 5.401], [1.577, 6.354, 5.403], [-4.75, 6.344, 7.304], [-3.118, 3.625, 7.329], [3.133, 3.644, 7.34], [-0.005, 9.072, 7.341], [-0.004, 3.648, 7.357], [-1.547, 6.367, 7.333], [1.584, 6.352, 7.363], [4.709, 6.359, 7.388], [-3.15, 5.462, 7.913], [1.593, 8.186, 7.997], [1.565, 2.708, 7.999], [-1.597, 8.186, 8.014], [0.015, 5.457, 8.05], [-0.014, 10.875, 8.028], [3.142, 5.438, 8.086], [-1.555, 2.733, 8.089], [-3.145, 5.536, 9.749], [1.546, 2.617, 9.853], [1.646, 8.207, 9.864], [-1.651, 8.123, 9.89], [-0.001, 10.817, 9.914], [0.019, 5.499, 9.966], [3.106, 5.441, 9.991], [-1.515, 2.783, 9.997], [-1.598, 6.333, 10.429], [-4.736, 6.278, 10.433], [-3.106, 3.756, 10.444], [-0.009, 8.957, 10.459], [1.587, 6.438, 10.521], [4.73, 6.351, 10.515], [0.127, 3.667, 10.578], [3.034, 3.592, 10.59], [-0.018, 8.002, 12.177], [-2.978, 4.615, 12.208], [2.304, 7.043, 12.281], [-5.277, 5.677, 12.281], [1.645, 3.706, 12.272], [-0.736, 4.136, 12.338], [-2.309, 8.561, 12.349], [4.825, 6.338, 12.407], [-1.513, 6.357, 13.381], [0.816, 5.633, 13.534], [-3.844, 7.104, 13.544], [1.628, 9.07, 13.56], [3.207, 5.06, 13.574], [0.087, 2.225, 13.573], [-2.325, 2.843, 13.596], [-0.687, 9.833, 13.58], [-3.08, 5.016, 14.748], [-0.749, 4.332, 14.76], [0.047, 7.692, 14.751], [1.637, 3.643, 14.776], [-2.278, 8.384, 14.764], [-5.415, 5.711, 14.795], [2.384, 7.002, 14.812], [4.79, 6.354, 14.897], [-2.307, 2.955, 16.064], [-3.864, 7.053, 16.052], [0.837, 5.661, 16.056], [-0.714, 9.755, 16.061], [0.067, 2.302, 16.078], [-1.514, 6.355, 16.031], [3.203, 4.972, 16.08], [1.633, 9.08, 16.042], [-5.444, 5.685, 17.297], [-0.735, 4.319, 17.307], [-2.29, 8.396, 17.301], [2.419, 7.029, 17.306], [1.632, 3.633, 17.322], [0.065, 7.714, 17.267], [4.778, 6.356, 17.312], [-3.087, 5.002, 17.264], [0.055, 2.277, 18.556], [-1.507, 6.364, 18.53], [3.203, 4.981, 18.554], [1.638, 9.085, 18.516], [-3.872, 7.044, 18.547], [0.849, 5.672, 18.557], [-0.72, 9.759, 18.548], [-2.305, 2.954, 18.55], [-3.072, 5.016, 19.772], [1.618, 3.623, 19.827], [0.068, 7.712, 19.769], [4.774, 6.352, 19.788], [-2.303, 8.393, 19.801], [2.419, 7.028, 19.825], [-5.443, 5.687, 19.804], [-0.723, 4.323, 19.79], [-3.86, 7.052, 21.042], [0.847, 5.665, 21.058], [-0.738, 9.738, 21.021], [-2.29, 2.972, 21.019], [-1.496, 6.386, 21.058], [3.185, 4.964, 21.027], [1.65, 9.092, 20.967], [0.058, 2.264, 21.064]]}, "structure_relaxed_in_r2scan": {"lattice_angstrom": [[6.291, 5.448, 0.0], [-6.291, 5.448, 0.0], [5.65, 0.535, 35.754]], "species": ["V", "V", "V", "Ni", "V", "Ni", "Ni", "Ni", "Ni", "Ni", "Ni", "Ni", "Ni", "Ni", "Ni", "Ni", "V", "Ni", "Ni", "V", "Ni", "Ni", "V", "N", "N", "V", "N", "N", "Ga", "V", "Ga", "Ga", "N", "Ga", "Ga", "N", "Ga", "Ga", "N", "N", "N", "N", "Ga", "N", "N", "Ga", "Al", "Al", "Al", "Al", "Al", "Al", "Al", "Al", "N", "N", "N", "N", "N", "N", "N", "N", "Ga", "Ga", "Ga", "Ga", "Ga", "Ga", "Ga", "Ga", "N", "N", "N", "N", "N", "N", "N", "N", "Al", "Al", "Al", "Al", "Al", "Al", "Al", "Al", "N", "N", "N", "N", "N", "N", "N", "N", "Ga", "Ga", "Ga", "Ga", "Ga", "Ga", "Ga", "Ga", "N", "N", "N", "N", "N", "N", "N", "N", "Al", "Al", "Al", "Al", "Al", "Al", "Al", "Al", "N", "N", "N", "N", "N", "N", "N", "N", "Ga", "Ga", "Ga", "Ga", "Ga", "Ga", "Ga", "Ga", "N", "N", "N", "N", "N", "N", "N", "N", "Al", "Al", "Al", "Al", "Al", "Al", "Al", "Al", "N", "N", "N", "N", "N", "N", "N", "N", "V", "V", "Ni", "Ni", "V", "Ni", "Ni", "V", "Ni", "Ni", "Ni", "Ni", "Ni", "Ni", "Ni", "Ni", "Ni", "V", "Ni", "Ni", "V", "V", "V", "Ni", "Ni", "Ni", "Ni", "Ni", "Ni", "Ni", "Ni", "Ni", "Ni", "Ni", "Ni", "Ni", "V", "V", "V", "V", "Ni", "Ni", "Ni", "Ni", "Ni", "Ni", "Ni", "Ni", "Ni", "Ni", "Ni", "Ni", "V", "V", "V", "V", "Ni", "Ni", "Ni", "Ni", "Ni", "Ni", "Ni", "Ni"], "cartesian_positions_angstrom": [[0.732, 1.788, -13.505], [-0.906, 5.813, -13.44], [3.923, 4.523, -13.471], [-3.24, 6.525, -13.422], [-4.031, 3.058, -13.315], [-0.063, 9.239, -13.436], [-1.662, 2.425, -13.342], [1.516, 5.134, -13.472], [-2.494, 4.462, -12.246], [2.387, 3.212, -12.354], [0.697, 6.987, -12.145], [-0.092, 3.864, -12.229], [-4.816, 5.138, -12.204], [-0.796, 0.43, -12.222], [-1.604, 7.794, -12.183], [3.067, 6.455, -12.192], [0.082, 9.007, -10.99], [0.864, 1.912, -11.114], [4.092, 4.617, -10.776], [-3.093, 7.458, -10.41], [-3.763, 4.258, -10.219], [-1.059, 5.674, -10.646], [1.482, 4.676, -10.627], [4.656, 6.362, -9.822], [-4.433, 6.265, -9.817], [-1.568, 2.603, -10.658], [2.838, 3.684, -9.703], [-0.221, 3.93, -10.06], [2.032, 7.336, -10.232], [0.066, 0.064, -9.812], [-1.579, 6.351, -8.167], [-3.196, 3.661, -7.993], [-1.588, 2.774, -7.282], [3.144, 3.656, -7.803], [-0.031, 3.681, -7.984], [0.012, 0.013, -7.416], [1.578, 6.349, -7.978], [0.018, 8.985, -8.101], [-1.562, 8.159, -7.298], [-3.092, 5.458, -7.23], [1.519, 2.769, -7.243], [3.133, 5.461, -7.197], [4.636, 6.406, -7.844], [-0.017, 5.474, -7.31], [1.556, 8.165, -7.233], [-4.61, 6.415, -7.819], [-3.12, 5.45, -5.366], [-1.56, 8.162, -5.403], [-1.579, 2.75, -5.381], [-0.01, 5.469, -5.408], [1.565, 8.177, -5.372], [0.002, -0.011, -5.432], [1.547, 2.739, -5.356], [3.135, 5.458, -5.333], [-4.725, 6.353, -4.826], [3.144, 3.626, -4.806], [-3.149, 3.634, -4.792], [-1.565, 6.366, -4.791], [-0.007, 9.094, -4.812], [4.732, 6.365, -4.825], [-0.012, 3.654, -4.8], [1.562, 6.36, -4.79], [-4.718, 6.356, -2.846], [3.145, 3.632, -2.846], [-3.145, 3.632, -2.846], [-1.573, 6.356, -2.846], [0.0, 9.08, -2.846], [4.718, 6.356, -2.846], [0.0, 3.632, -2.846], [1.573, 6.356, -2.846], [-3.145, 5.448, -2.178], [-1.573, 8.172, -2.178], [-1.573, 2.724, -2.178], [0.0, 5.448, -2.178], [1.573, 8.172, -2.178], [0.0, 0.0, -2.178], [1.573, 2.724, -2.178], [3.145, 5.448, -2.178], [-3.145, 5.448, -0.286], [-1.573, 8.172, -0.286], [-1.573, 2.724, -0.286], [0.0, 5.448, -0.286], [1.573, 8.172, -0.286], [0.0, 0.0, -0.286], [1.573, 2.724, -0.286], [3.145, 5.448, -0.286], [-4.718, 6.356, 0.286], [3.145, 3.632, 0.286], [-3.145, 3.632, 0.286], [-1.573, 6.356, 0.286], [0.0, 9.08, 0.286], [4.718, 6.356, 0.286], [0.0, 3.632, 0.286], [1.573, 6.356, 0.286], [-4.718, 6.356, 2.252], [3.145, 3.632, 2.252], [-3.145, 3.632, 2.252], [-1.573, 6.356, 2.252], [0.0, 9.08, 2.252], [4.718, 6.356, 2.252], [0.0, 3.632, 2.252], [1.573, 6.356, 2.252], [-3.145, 5.448, 2.919], [-1.573, 8.172, 2.919], [-1.573, 2.724, 2.919], [0.0, 5.448, 2.919], [1.573, 8.172, 2.919], [0.0, 0.0, 2.919], [1.573, 2.724, 2.919], [3.145, 5.448, 2.919], [-3.144, 5.445, 4.818], [-1.575, 8.169, 4.812], [-1.571, 2.716, 4.812], [0.002, 5.447, 4.816], [1.573, 8.165, 4.816], [-0.011, -0.006, 4.812], [1.565, 2.723, 4.812], [3.144, 5.448, 4.817], [-4.733, 6.352, 5.362], [3.139, 3.631, 5.382], [-3.139, 3.62, 5.373], [-1.566, 6.357, 5.374], [-0.002, 9.074, 5.383], [4.713, 6.354, 5.408], [-0.006, 3.63, 5.392], [1.576, 6.351, 5.396], [-4.761, 6.336, 7.313], [-3.126, 3.613, 7.33], [3.13, 3.631, 7.343], [-0.011, 9.062, 7.348], [-0.007, 3.639, 7.361], [-1.552, 6.355, 7.341], [1.584, 6.345, 7.371], [4.706, 6.349, 7.39], [-3.16, 5.448, 7.883], [1.587, 8.179, 7.991], [1.559, 2.699, 7.984], [-1.598, 8.174, 7.996], [0.015, 5.447, 8.021], [-0.023, 10.864, 8.021], [3.144, 5.426, 8.063], [-1.562, 2.722, 8.069], [-3.16, 5.522, 9.732], [1.535, 2.616, 9.859], [1.639, 8.185, 9.878], [-1.666, 8.093, 9.89], [-0.004, 10.804, 9.927], [0.013, 5.493, 9.957], [3.108, 5.411, 9.984], [-1.522, 2.784, 9.993], [-1.614, 6.305, 10.362], [-4.749, 6.266, 10.403], [-3.117, 3.748, 10.437], [-0.025, 8.94, 10.448], [1.606, 6.411, 10.477], [4.721, 6.346, 10.512], [0.102, 3.669, 10.55], [3.043, 3.569, 10.561], [-0.029, 8.081, 12.181], [-2.947, 4.602, 12.184], [2.214, 7.033, 12.293], [-5.225, 5.748, 12.316], [1.654, 3.719, 12.306], [-0.698, 4.181, 12.372], [-2.35, 8.536, 12.396], [4.844, 6.337, 12.395], [-1.501, 6.382, 13.457], [0.814, 5.636, 13.598], [-3.831, 7.128, 13.621], [1.641, 9.092, 13.535], [3.22, 5.081, 13.592], [0.085, 2.243, 13.603], [-2.317, 2.848, 13.579], [-0.68, 9.852, 13.581], [-3.08, 5.034, 14.775], [-0.749, 4.33, 14.766], [0.071, 7.714, 14.787], [1.649, 3.657, 14.824], [-2.26, 8.409, 14.778], [-5.408, 5.726, 14.799], [2.396, 7.022, 14.81], [4.797, 6.368, 14.922], [-2.303, 2.966, 16.076], [-3.852, 7.071, 16.086], [0.844, 5.675, 16.076], [-0.702, 9.772, 16.079], [0.072, 2.308, 16.106], [-1.503, 6.37, 16.044], [3.216, 4.996, 16.107], [1.645, 9.096, 16.051], [-5.431, 5.699, 17.317], [-0.727, 4.326, 17.331], [-2.279, 8.419, 17.337], [2.424, 7.041, 17.324], [1.642, 3.647, 17.348], [0.074, 7.734, 17.275], [4.785, 6.369, 17.34], [-3.075, 5.012, 17.276], [0.061, 2.284, 18.585], [-1.498, 6.374, 18.535], [3.214, 4.999, 18.592], [1.648, 9.1, 18.527], [-3.862, 7.058, 18.57], [0.857, 5.681, 18.572], [-0.711, 9.784, 18.572], [-2.299, 2.96, 18.575], [-3.064, 5.024, 19.786], [1.63, 3.634, 19.847], [0.079, 7.736, 19.77], [4.777, 6.368, 19.838], [-2.289, 8.41, 19.832], [2.428, 7.044, 19.853], [-5.435, 5.699, 19.83], [-0.716, 4.323, 19.806], [-3.851, 7.054, 21.055], [0.858, 5.682, 21.052], [-0.727, 9.761, 21.046], [-2.291, 2.987, 21.061], [-1.485, 6.384, 21.033], [3.192, 4.982, 21.082], [1.66, 9.109, 20.984], [0.064, 2.274, 21.094]]}}, {"contact_face": "(101)", "contact_strains_percent": [4.8, -5.5], "area_angstrom2": 68.5, "formula": "Al32Ga32N72Ni63V26", "electron_barrier_eV": 1.93, "hole_barrier_eV": 2.25, "interface_energy_J_per_m2": 1.8, "rough_electron_barrier_at_the_opposite_face_eV": 1.33, "k_mesh": [4, 4, 1], "largest_force_eV_per_angstrom": 0.069, "relaxation_settled": true, "thickest_mixed_layer_angstrom": 0.6, "contact_atoms": 89, "contact_atoms_over_3.6_angstrom_from_the_semiconductors": 58, "structure_from_the_learned_potential": {"lattice_angstrom": [[6.291, 0.0, 0.0], [0.0, 10.896, 0.0], [-1.766, 1.98, 36.293]], "species": ["V", "V", "V", "V", "V", "Ni", "Ni", "Ni", "Ni", "Ni", "Ni", "Ni", "Ni", "Ni", "Ni", "Ni", "Ni", "Ni", "Ni", "Ni", "V", "V", "V", "N", "N", "V", "V", "N", "N", "N", "N", "N", "N", "V", "Ga", "Ga", "Ga", "Ga", "N", "Ga", "N", "Ga", "N", "N", "N", "N", "N", "N", "Ga", "Ga", "Al", "Al", "Al", "Al", "Al", "Al", "Al", "Al", "N", "N", "N", "N", "N", "N", "N", "N", "Ga", "Ga", "Ga", "Ga", "Ga", "Ga", "Ga", "Ga", "N", "N", "N", "N", "N", "N", "N", "N", "Al", "Al", "Al", "Al", "Al", "Al", "Al", "Al", "N", "N", "N", "N", "N", "N", "N", "N", "Ga", "Ga", "Ga", "Ga", "Ga", "Ga", "Ga", "Ga", "N", "N", "N", "N", "N", "N", "N", "N", "Al", "Al", "Al", "Al", "Al", "Al", "Al", "Al", "N", "N", "N", "N", "N", "N", "N", "N", "Ga", "Ga", "Ga", "Ga", "Ga", "Ga", "Ga", "Ga", "N", "N", "N", "N", "N", "N", "N", "N", "Al", "Al", "Al", "Al", "Al", "Al", "Al", "Al", "N", "N", "N", "N", "N", "N", "N", "N", "Ni", "Ni", "Ni", "V", "V", "V", "V", "V", "Ni", "Ni", "Ni", "Ni", "Ni", "Ni", "Ni", "Ni", "Ni", "Ni", "Ni", "Ni", "Ni", "Ni", "Ni", "V", "V", "V", "V", "V", "Ni", "Ni", "Ni", "Ni", "Ni", "Ni", "Ni", "Ni", "Ni", "Ni", "Ni", "Ni", "Ni", "Ni", "Ni", "V", "V", "V", "V", "V", "Ni", "Ni", "Ni", "Ni", "Ni", "Ni", "Ni", "Ni", "Ni", "Ni", "Ni", "Ni", "Ni", "Ni", "Ni"], "cartesian_positions_angstrom": [[5.891, 7.915, -14.15], [4.745, 3.541, -14.141], [2.173, 5.694, -14.116], [3.385, 10.062, -14.056], [1.032, 1.371, -14.051], [4.443, 5.946, -13.415], [1.893, 8.106, -13.324], [0.784, 3.771, -13.342], [5.545, 10.48, -13.253], [3.334, 1.459, -13.211], [1.644, 10.548, -12.566], [4.127, 8.294, -12.581], [5.622, 1.912, -12.556], [0.41, 6.233, -12.57], [3.011, 3.927, -12.466], [0.087, 8.719, -11.968], [2.716, 6.331, -11.844], [5.324, 4.304, -11.927], [1.72, 1.846, -11.403], [3.645, 10.563, -11.195], [1.093, 4.527, -10.708], [6.234, 0.014, -10.644], [4.31, 2.44, -10.641], [2.598, 3.368, -10.613], [4.75, 6.493, -9.658], [1.798, 8.051, -10.567], [4.731, 8.081, -10.371], [1.858, 6.159, -10.005], [3.199, 9.071, -9.904], [0.101, 9.009, -9.953], [5.61, 3.823, -10.025], [4.676, 0.764, -9.899], [1.24, 0.845, -9.886], [3.798, 4.977, -10.212], [6.216, 3.651, -8.043], [1.545, 0.921, -7.994], [1.614, 6.322, -7.972], [4.702, 0.869, -7.938], [4.732, 8.232, -7.238], [3.151, 9.114, -7.917], [3.162, 5.442, -7.245], [0.031, 9.087, -7.915], [1.593, 8.141, -7.315], [1.525, 2.75, -7.366], [3.106, 0.022, -7.296], [6.286, -0.006, -7.279], [0.05, 5.434, -7.284], [4.712, 2.696, -7.288], [4.763, 6.395, -7.756], [3.142, 3.615, -7.878], [6.316, 5.436, -5.371], [1.582, 8.164, -5.38], [-0.001, 0.001, -5.377], [1.551, 2.725, -5.407], [3.15, 5.44, -5.341], [4.726, 8.198, -5.343], [3.131, 10.906, -5.382], [4.72, 2.713, -5.371], [4.731, 6.358, -4.834], [0.018, 9.081, -4.817], [4.711, 0.9, -4.824], [-0.006, 3.628, -4.824], [1.581, 6.355, -4.814], [3.14, 9.086, -4.823], [1.564, 0.92, -4.832], [3.135, 3.617, -4.835], [4.718, 6.356, -2.846], [0.0, 9.08, -2.846], [4.718, 0.908, -2.846], [0.0, 3.632, -2.846], [1.573, 6.356, -2.846], [3.145, 9.08, -2.846], [1.573, 0.908, -2.846], [3.145, 3.632, -2.846], [6.291, 5.448, -2.178], [1.573, 8.172, -2.178], [0.0, 0.0, -2.178], [1.573, 2.724, -2.178], [3.145, 5.448, -2.178], [4.718, 8.172, -2.178], [3.145, 10.896, -2.178], [4.718, 2.724, -2.178], [6.291, 5.448, -0.286], [1.573, 8.172, -0.286], [0.0, 0.0, -0.286], [1.573, 2.724, -0.286], [3.145, 5.448, -0.286], [4.718, 8.172, -0.286], [3.145, 10.896, -0.286], [4.718, 2.724, -0.286], [4.718, 6.356, 0.286], [0.0, 9.08, 0.286], [4.718, 0.908, 0.286], [0.0, 3.632, 0.286], [1.573, 6.356, 0.286], [3.145, 9.08, 0.286], [1.573, 0.908, 0.286], [3.145, 3.632, 0.286], [4.718, 6.356, 2.252], [0.0, 9.08, 2.252], [4.718, 0.908, 2.252], [0.0, 3.632, 2.252], [1.573, 6.356, 2.252], [3.145, 9.08, 2.252], [1.573, 0.908, 2.252], [3.145, 3.632, 2.252], [6.291, 5.448, 2.919], [1.573, 8.172, 2.919], [0.0, 0.0, 2.919], [1.573, 2.724, 2.919], [3.145, 5.448, 2.919], [4.718, 8.172, 2.919], [3.145, 10.896, 2.919], [4.718, 2.724, 2.919], [6.298, 5.447, 4.801], [1.574, 8.172, 4.808], [-0.006, 0.002, 4.8], [1.574, 2.725, 4.811], [3.154, 5.449, 4.812], [4.719, 8.169, 4.806], [3.141, 10.893, 4.813], [4.719, 2.73, 4.8], [4.735, 6.352, 5.402], [-0.003, 9.08, 5.388], [4.716, 0.918, 5.379], [-0.003, 3.638, 5.396], [1.573, 6.354, 5.398], [3.148, 9.068, 5.397], [1.56, 0.906, 5.382], [3.151, 3.635, 5.395], [4.703, 0.929, 7.323], [6.27, 9.084, 7.337], [1.577, 6.365, 7.348], [6.29, 3.64, 7.346], [4.765, 6.348, 7.356], [1.536, 0.901, 7.333], [3.16, 3.645, 7.349], [3.152, 9.053, 7.358], [3.134, 0.001, 7.934], [1.573, 2.734, 7.969], [3.166, 5.482, 8.003], [1.541, 8.177, 8.03], [6.239, 10.89, 8.025], [4.738, 8.142, 8.052], [4.73, 2.734, 8.058], [0.041, 5.432, 8.104], [3.078, 10.878, 9.79], [1.612, 2.706, 9.831], [3.204, 5.49, 9.861], [1.54, 8.228, 9.906], [6.207, 0.027, 9.919], [4.731, 8.125, 9.95], [4.697, 2.752, 9.961], [0.118, 5.406, 10.003], [1.52, 0.897, 10.263], [3.146, 9.066, 10.283], [3.126, 3.686, 10.372], [4.59, 0.93, 10.519], [4.813, 6.27, 10.564], [6.249, 9.107, 10.587], [1.656, 6.433, 10.583], [0.049, 3.55, 10.621], [2.573, 4.461, 12.034], [3.51, 9.362, 12.067], [1.588, 0.736, 12.124], [3.943, 0.766, 12.361], [4.753, 5.618, 12.415], [0.548, 2.928, 12.454], [5.924, 9.341, 12.52], [2.011, 6.841, 12.502], [3.038, 2.723, 13.388], [0.626, 5.145, 13.41], [4.278, 7.542, 13.418], [5.841, 0.806, 13.464], [1.743, 9.466, 13.501], [0.324, 7.56, 14.002], [5.307, 3.3, 14.061], [2.952, 5.355, 14.177], [4.1, 9.9, 14.254], [1.75, 0.956, 14.384], [1.367, 3.449, 14.984], [5.175, 5.718, 14.976], [4.023, 1.316, 15.058], [2.586, 7.805, 15.035], [0.098, 9.986, 15.092], [6.223, 1.554, 15.806], [2.373, 10.196, 15.88], [1.151, 5.88, 15.774], [3.632, 3.66, 15.803], [4.883, 8.085, 15.794], [2.183, 1.75, 16.633], [4.632, 10.456, 16.646], [3.407, 6.072, 16.572], [5.901, 3.94, 16.549], [0.845, 8.248, 16.599], [1.903, 4.151, 17.368], [4.448, 1.974, 17.423], [3.148, 8.474, 17.406], [5.681, 6.334, 17.378], [0.61, 10.704, 17.435], [0.427, 2.238, 18.203], [2.898, 0.041, 18.238], [1.674, 6.556, 18.18], [4.203, 4.387, 18.187], [5.422, 8.736, 18.21], [5.151, 0.254, 19.036], [1.384, 8.973, 18.976], [0.171, 4.606, 18.979], [2.691, 2.453, 19.0], [3.94, 6.768, 18.992], [1.106, 0.498, 19.8], [3.647, 9.183, 19.77], [2.442, 4.838, 19.752], [4.959, 2.66, 19.792], [6.206, 6.989, 19.772], [0.96, 2.889, 20.612], [3.375, 0.754, 20.609], [2.184, 7.258, 20.547], [4.75, 5.06, 20.581], [5.924, 9.425, 20.582], [5.639, 0.956, 21.415], [1.889, 9.671, 21.341], [0.754, 5.266, 21.395], [3.251, 3.187, 21.37], [4.463, 7.465, 21.352]]}, "structure_relaxed_in_r2scan": {"lattice_angstrom": [[6.291, 0.0, 0.0], [0.0, 10.896, 0.0], [-1.734, 2.022, 36.304]], "species": ["V", "V", "V", "V", "V", "Ni", "Ni", "Ni", "Ni", "Ni", "Ni", "Ni", "Ni", "Ni", "Ni", "Ni", "Ni", "Ni", "Ni", "Ni", "V", "V", "V", "N", "N", "V", "V", "N", "N", "N", "N", "N", "N", "V", "Ga", "Ga", "Ga", "Ga", "N", "Ga", "N", "Ga", "N", "N", "N", "N", "N", "N", "Ga", "Ga", "Al", "Al", "Al", "Al", "Al", "Al", "Al", "Al", "N", "N", "N", "N", "N", "N", "N", "N", "Ga", "Ga", "Ga", "Ga", "Ga", "Ga", "Ga", "Ga", "N", "N", "N", "N", "N", "N", "N", "N", "Al", "Al", "Al", "Al", "Al", "Al", "Al", "Al", "N", "N", "N", "N", "N", "N", "N", "N", "Ga", "Ga", "Ga", "Ga", "Ga", "Ga", "Ga", "Ga", "N", "N", "N", "N", "N", "N", "N", "N", "Al", "Al", "Al", "Al", "Al", "Al", "Al", "Al", "N", "N", "N", "N", "N", "N", "N", "N", "Ga", "Ga", "Ga", "Ga", "Ga", "Ga", "Ga", "Ga", "N", "N", "N", "N", "N", "N", "N", "N", "Al", "Al", "Al", "Al", "Al", "Al", "Al", "Al", "N", "N", "N", "N", "N", "N", "N", "N", "Ni", "Ni", "Ni", "V", "V", "V", "V", "V", "Ni", "Ni", "Ni", "Ni", "Ni", "Ni", "Ni", "Ni", "Ni", "Ni", "Ni", "Ni", "Ni", "Ni", "Ni", "V", "V", "V", "V", "V", "Ni", "Ni", "Ni", "Ni", "Ni", "Ni", "Ni", "Ni", "Ni", "Ni", "Ni", "Ni", "Ni", "Ni", "Ni", "V", "V", "V", "V", "V", "Ni", "Ni", "Ni", "Ni", "Ni", "Ni", "Ni", "Ni", "Ni", "Ni", "Ni", "Ni", "Ni", "Ni", "Ni"], "cartesian_positions_angstrom": [[5.854, 7.845, -14.132], [4.686, 3.471, -14.137], [2.11, 5.634, -14.093], [3.352, 9.995, -14.057], [0.952, 1.306, -14.044], [4.386, 5.867, -13.39], [1.871, 8.052, -13.283], [0.707, 3.662, -13.342], [5.499, 10.401, -13.237], [3.231, 1.401, -13.238], [1.639, 10.523, -12.55], [4.119, 8.243, -12.571], [5.506, 1.812, -12.56], [0.376, 6.159, -12.579], [2.95, 3.882, -12.511], [0.076, 8.69, -11.945], [2.692, 6.31, -11.789], [5.287, 4.23, -11.92], [1.585, 1.888, -11.429], [3.651, 10.524, -11.168], [1.047, 4.566, -10.719], [6.192, -0.004, -10.657], [4.252, 2.453, -10.652], [2.506, 3.4, -10.722], [4.69, 6.494, -9.666], [1.786, 8.047, -10.611], [4.695, 8.064, -10.371], [1.839, 6.163, -9.974], [3.173, 9.06, -9.889], [0.08, 9.0, -9.954], [5.525, 3.869, -9.993], [4.658, 0.787, -9.891], [1.245, 0.824, -9.93], [3.759, 4.878, -10.171], [6.21, 3.648, -8.036], [1.547, 0.93, -8.031], [1.63, 6.311, -7.964], [4.699, 0.881, -7.942], [4.738, 8.234, -7.24], [3.149, 9.114, -7.925], [3.169, 5.453, -7.203], [0.037, 9.083, -7.933], [1.594, 8.142, -7.308], [1.533, 2.751, -7.364], [3.101, 0.023, -7.294], [6.294, -0.005, -7.29], [0.047, 5.438, -7.279], [4.725, 2.69, -7.261], [4.752, 6.387, -7.777], [3.164, 3.63, -7.951], [6.314, 5.439, -5.377], [1.582, 8.164, -5.388], [0.004, 0.005, -5.393], [1.559, 2.73, -5.428], [3.151, 5.442, -5.338], [4.729, 8.198, -5.354], [3.13, 10.909, -5.391], [4.721, 2.714, -5.377], [4.736, 6.364, -4.811], [0.019, 9.086, -4.808], [4.714, 0.899, -4.812], [-0.0, 3.631, -4.811], [1.58, 6.36, -4.798], [3.143, 9.089, -4.813], [1.566, 0.924, -4.821], [3.139, 3.62, -4.813], [4.718, 6.356, -2.846], [0.0, 9.08, -2.846], [4.718, 0.908, -2.846], [0.0, 3.632, -2.846], [1.573, 6.356, -2.846], [3.145, 9.08, -2.846], [1.573, 0.908, -2.846], [3.145, 3.632, -2.846], [6.291, 5.448, -2.178], [1.573, 8.172, -2.178], [0.0, 0.0, -2.178], [1.573, 2.724, -2.178], [3.145, 5.448, -2.178], [4.718, 8.172, -2.178], [3.145, 10.896, -2.178], [4.718, 2.724, -2.178], [6.291, 5.448, -0.286], [1.573, 8.172, -0.286], [0.0, 0.0, -0.286], [1.573, 2.724, -0.286], [3.145, 5.448, -0.286], [4.718, 8.172, -0.286], [3.145, 10.896, -0.286], [4.718, 2.724, -0.286], [4.718, 6.356, 0.286], [0.0, 9.08, 0.286], [4.718, 0.908, 0.286], [0.0, 3.632, 0.286], [1.573, 6.356, 0.286], [3.145, 9.08, 0.286], [1.573, 0.908, 0.286], [3.145, 3.632, 0.286], [4.718, 6.356, 2.252], [0.0, 9.08, 2.252], [4.718, 0.908, 2.252], [0.0, 3.632, 2.252], [1.573, 6.356, 2.252], [3.145, 9.08, 2.252], [1.573, 0.908, 2.252], [3.145, 3.632, 2.252], [6.291, 5.448, 2.919], [1.573, 8.172, 2.919], [0.0, 0.0, 2.919], [1.573, 2.724, 2.919], [3.145, 5.448, 2.919], [4.718, 8.172, 2.919], [3.145, 10.896, 2.919], [4.718, 2.724, 2.919], [6.302, 5.457, 4.81], [1.576, 8.181, 4.816], [-0.002, 0.01, 4.806], [1.58, 2.733, 4.817], [3.157, 5.458, 4.82], [4.723, 8.177, 4.815], [3.145, 10.899, 4.822], [4.724, 2.737, 4.808], [4.738, 6.361, 5.395], [0.002, 9.093, 5.381], [4.721, 0.926, 5.37], [0.006, 3.648, 5.384], [1.579, 6.366, 5.393], [3.151, 9.077, 5.391], [1.566, 0.916, 5.374], [3.157, 3.645, 5.387], [4.717, 0.942, 7.326], [6.282, 9.102, 7.342], [1.587, 6.384, 7.358], [6.31, 3.652, 7.343], [4.774, 6.364, 7.362], [1.548, 0.917, 7.336], [3.175, 3.666, 7.354], [3.158, 9.071, 7.365], [3.145, 0.021, 7.92], [1.595, 2.747, 7.959], [3.176, 5.499, 7.996], [1.551, 8.198, 8.022], [6.256, 10.908, 8.015], [4.746, 8.164, 8.028], [4.748, 2.75, 8.027], [0.051, 5.443, 8.075], [3.083, 10.9, 9.789], [1.648, 2.72, 9.838], [3.208, 5.509, 9.881], [1.55, 8.259, 9.926], [6.227, 0.053, 9.932], [4.733, 8.159, 9.941], [4.729, 2.786, 9.94], [0.137, 5.405, 9.99], [1.54, 0.919, 10.282], [3.161, 9.103, 10.274], [3.16, 3.711, 10.356], [4.607, 0.966, 10.48], [4.84, 6.317, 10.512], [6.248, 9.134, 10.58], [1.651, 6.459, 10.532], [0.088, 3.55, 10.59], [3.035, 4.386, 12.147], [3.459, 9.453, 12.083], [1.585, 0.651, 12.168], [4.016, 0.818, 12.294], [4.823, 5.811, 12.371], [0.518, 2.933, 12.443], [5.91, 9.336, 12.507], [1.976, 6.604, 12.447], [2.869, 2.574, 13.396], [0.596, 5.063, 13.407], [4.183, 7.588, 13.413], [5.814, 0.768, 13.485], [1.732, 9.371, 13.553], [0.275, 7.512, 13.982], [5.187, 3.241, 13.992], [2.938, 5.255, 14.273], [4.063, 9.889, 14.29], [1.708, 0.836, 14.434], [1.298, 3.383, 15.001], [5.153, 5.707, 14.99], [3.98, 1.293, 15.091], [2.537, 7.702, 15.066], [0.055, 9.943, 15.107], [6.181, 1.521, 15.804], [2.343, 10.121, 15.935], [1.122, 5.832, 15.771], [3.583, 3.586, 15.852], [4.864, 8.047, 15.777], [2.141, 1.696, 16.661], [4.589, 10.397, 16.668], [3.377, 5.998, 16.609], [5.844, 3.898, 16.56], [0.812, 8.21, 16.622], [1.859, 4.117, 17.388], [4.42, 1.906, 17.455], [3.138, 8.396, 17.432], [5.635, 6.293, 17.403], [0.566, 10.701, 17.455], [0.396, 2.226, 18.229], [2.872, -0.002, 18.271], [1.637, 6.521, 18.194], [4.167, 4.328, 18.217], [5.404, 8.713, 18.236], [5.128, 0.205, 19.086], [1.369, 8.948, 18.974], [0.136, 4.579, 18.996], [2.659, 2.418, 19.018], [3.905, 6.725, 19.024], [1.084, 0.461, 19.83], [3.628, 9.143, 19.795], [2.41, 4.803, 19.769], [4.927, 2.607, 19.825], [6.173, 6.963, 19.79], [0.926, 2.866, 20.636], [3.362, 0.737, 20.635], [2.153, 7.236, 20.564], [4.727, 5.03, 20.594], [5.918, 9.381, 20.61], [5.629, 0.917, 21.46], [1.882, 9.626, 21.37], [0.722, 5.262, 21.4], [3.217, 3.16, 21.394], [4.432, 7.434, 21.378]]}}, {"contact_face": "(101)", "contact_strains_percent": [-1.5, -5.9], "area_angstrom2": 51.4, "formula": "Al24Ga24N54Ni50V22", "electron_barrier_eV": 1.72, "hole_barrier_eV": 2.47, "interface_energy_J_per_m2": 1.4, "rough_electron_barrier_at_the_opposite_face_eV": 1.39, "k_mesh": [4, 4, 1], "largest_force_eV_per_angstrom": 0.093, "relaxation_settled": true, "thickest_mixed_layer_angstrom": 0.6, "contact_atoms": 72, "contact_atoms_over_3.6_angstrom_from_the_semiconductors": 47, "structure_from_the_learned_potential": {"lattice_angstrom": [[-3.145, 5.448, 0.0], [-6.291, -5.448, 0.0], [1.874, 2.858, 36.953]], "species": ["V", "V", "V", "V", "Ni", "Ni", "Ni", "Ni", "Ni", "Ni", "Ni", "Ni", "Ni", "Ni", "Ni", "Ni", "V", "V", "V", "N", "V", "V", "N", "N", "N", "N", "V", "N", "Ga", "Ga", "Ga", "N", "N", "Ga", "N", "N", "N", "N", "Ga", "Ga", "Al", "Al", "Al", "Al", "Al", "Al", "N", "N", "N", "N", "N", "N", "Ga", "Ga", "Ga", "Ga", "Ga", "Ga", "N", "N", "N", "N", "N", "N", "Al", "Al", "Al", "Al", "Al", "Al", "N", "N", "N", "N", "N", "N", "Ga", "Ga", "Ga", "Ga", "Ga", "Ga", "N", "N", "N", "N", "N", "N", "Al", "Al", "Al", "Al", "Al", "Al", "N", "N", "N", "N", "N", "N", "Ga", "Ga", "Ga", "Ga", "Ga", "Ga", "N", "N", "N", "N", "N", "N", "Al", "Al", "Al", "Al", "Al", "Al", "N", "N", "N", "N", "N", "N", "Ni", "Ni", "V", "V", "V", "V", "Ni", "Ni", "Ni", "Ni", "Ni", "Ni", "Ni", "Ni", "Ni", "Ni", "Ni", "Ni", "V", "V", "V", "V", "Ni", "Ni", "Ni", "Ni", "Ni", "Ni", "Ni", "Ni", "Ni", "Ni", "Ni", "Ni", "V", "V", "V", "V", "Ni", "Ni", "Ni", "Ni", "Ni", "Ni", "Ni", "Ni", "Ni", "Ni", "Ni", "Ni"], "cartesian_positions_angstrom": [[-6.399, -1.626, -14.613], [-3.331, -2.946, -14.587], [-3.344, 1.165, -14.581], [-0.247, -0.258, -14.387], [-2.31, 3.218, -13.895], [-5.461, 0.459, -13.883], [-2.434, -0.835, -13.834], [-5.551, -3.688, -13.737], [-7.577, -0.239, -12.984], [-4.49, 2.644, -12.95], [-4.551, -1.588, -12.904], [-1.83, 1.263, -12.633], [-6.642, 1.825, -12.324], [-6.695, -2.265, -12.217], [-4.344, 0.502, -11.79], [-2.821, 3.834, -11.646], [-5.906, -4.717, -11.444], [-2.466, -0.864, -11.437], [-6.468, -0.152, -10.632], [-1.442, 0.597, -10.811], [-4.673, 2.495, -10.482], [-4.72, -2.591, -10.539], [-6.347, -1.886, -9.801], [-4.952, 0.709, -9.948], [-7.854, 0.976, -9.941], [-3.033, -1.935, -9.9], [-1.497, 2.354, -10.221], [-3.096, 3.218, -9.825], [-4.718, 0.859, -7.961], [-7.881, 0.905, -7.964], [-3.121, -1.817, -7.941], [-4.699, -2.73, -7.286], [-7.867, -2.696, -7.222], [-3.15, 3.63, -7.899], [-4.715, 2.689, -7.298], [-6.305, 0.02, -7.27], [-9.455, 0.004, -7.322], [-3.126, -0.001, -7.322], [-6.286, -1.806, -7.821], [-1.573, 0.949, -7.97], [-6.293, 0.008, -5.364], [-4.717, 2.712, -5.381], [-4.707, -2.728, -5.369], [-3.14, -0.002, -5.387], [-7.866, -2.723, -5.334], [-0.004, 0.002, -5.385], [-7.87, 0.906, -4.825], [-3.139, -1.818, -4.833], [-6.283, -1.815, -4.822], [-4.712, 0.902, -4.827], [-3.154, 3.636, -4.825], [-1.574, 0.903, -4.824], [-7.864, 0.908, -2.846], [-3.145, -1.816, -2.846], [-6.291, -1.816, -2.846], [-4.718, 0.908, -2.846], [-3.145, 3.632, -2.846], [-1.573, 0.908, -2.846], [-6.291, 0.0, -2.178], [-4.718, 2.724, -2.178], [-4.718, -2.724, -2.178], [-3.145, 0.0, -2.178], [-7.864, -2.724, -2.178], [0.0, 0.0, -2.178], [-6.291, 0.0, -0.286], [-4.718, 2.724, -0.286], [-4.718, -2.724, -0.286], [-3.145, 0.0, -0.286], [-7.864, -2.724, -0.286], [0.0, 0.0, -0.286], [-7.864, 0.908, 0.286], [-3.145, -1.816, 0.286], [-6.291, -1.816, 0.286], [-4.718, 0.908, 0.286], [-3.145, 3.632, 0.286], [-1.573, 0.908, 0.286], [-7.864, 0.908, 2.252], [-3.145, -1.816, 2.252], [-6.291, -1.816, 2.252], [-4.718, 0.908, 2.252], [-3.145, 3.632, 2.252], [-1.573, 0.908, 2.252], [-6.291, 0.0, 2.919], [-4.718, 2.724, 2.919], [-4.718, -2.724, 2.919], [-3.145, 0.0, 2.919], [-7.864, -2.724, 2.919], [0.0, 0.0, 2.919], [-6.286, -0.0, 4.806], [-4.72, 2.726, 4.803], [-4.717, -2.728, 4.801], [-3.145, 0.005, 4.814], [-7.864, -2.725, 4.807], [0.003, 0.002, 4.804], [-7.858, 0.906, 5.398], [-3.152, -1.82, 5.385], [-6.287, -1.821, 5.392], [-4.724, 0.915, 5.395], [-3.149, 3.635, 5.391], [-1.563, 0.909, 5.396], [-3.16, -1.816, 7.329], [-6.29, -1.832, 7.337], [-3.158, 3.648, 7.34], [-7.846, 0.894, 7.349], [-1.549, 0.911, 7.354], [-4.731, 0.928, 7.352], [-3.148, 0.003, 7.949], [-1.59, 2.743, 8.012], [-4.736, 2.757, 8.039], [-6.287, -0.033, 8.035], [-9.401, 0.003, 8.051], [-4.72, -2.739, 8.057], [-3.149, 0.064, 9.804], [-1.63, 2.721, 9.882], [-6.236, -0.079, 9.911], [-4.769, 2.763, 9.935], [-4.72, -2.75, 9.937], [-9.379, 0.027, 9.95], [-1.552, 0.917, 10.288], [-4.722, 0.932, 10.32], [-3.223, -1.73, 10.516], [-3.174, 3.656, 10.556], [-6.33, -1.933, 10.579], [-7.737, 0.895, 10.594], [-1.607, 0.432, 12.076], [-4.5, 1.073, 12.192], [-3.42, -1.092, 12.349], [-6.54, -2.599, 12.449], [-7.0, 0.987, 12.446], [-3.483, 3.812, 12.485], [-5.616, -0.732, 13.411], [-5.893, -4.873, 13.404], [-5.476, 2.891, 13.525], [-2.535, 1.927, 13.517], [-4.707, -2.854, 13.947], [-7.86, -1.413, 13.954], [-1.676, -0.278, 14.278], [-4.562, 1.033, 14.512], [-6.96, 0.583, 14.995], [-6.936, -3.494, 15.03], [-3.723, -1.052, 15.168], [-3.679, 3.231, 15.138], [-5.984, -1.457, 15.787], [-2.754, 1.158, 15.928], [-5.86, 2.472, 15.964], [-9.118, -0.114, 15.834], [-1.824, 3.295, 16.671], [-4.95, 0.453, 16.804], [-5.007, -3.485, 16.604], [-1.812, -0.866, 16.73], [-0.868, 1.234, 17.484], [-4.0, -1.554, 17.566], [-7.194, -0.095, 17.448], [-3.988, 2.55, 17.538], [-6.225, -2.144, 18.282], [-3.043, 0.51, 18.353], [-6.193, 1.872, 18.357], [-3.064, 4.635, 18.309], [-5.256, -0.162, 19.184], [-2.096, 2.602, 19.112], [-2.111, -1.519, 19.147], [-5.268, -4.187, 19.079], [-7.472, -0.78, 19.913], [-4.29, 1.902, 19.934], [-4.306, -2.192, 19.98], [-1.149, 0.564, 19.914], [-6.502, -2.819, 20.71], [-3.338, -0.145, 20.763], [-6.494, 1.228, 20.747], [-3.364, 3.968, 20.725], [-5.533, -0.831, 21.588], [-2.382, 1.929, 21.51], [-5.565, 3.262, 21.577], [-8.704, 0.604, 21.532]]}, "structure_relaxed_in_r2scan": {"lattice_angstrom": [[-3.145, 5.448, 0.0], [-6.291, -5.448, 0.0], [1.847, 2.947, 37.058]], "species": ["V", "V", "V", "V", "Ni", "Ni", "Ni", "Ni", "Ni", "Ni", "Ni", "Ni", "Ni", "Ni", "Ni", "Ni", "V", "V", "V", "N", "V", "V", "N", "N", "N", "N", "V", "N", "Ga", "Ga", "Ga", "N", "N", "Ga", "N", "N", "N", "N", "Ga", "Ga", "Al", "Al", "Al", "Al", "Al", "Al", "N", "N", "N", "N", "N", "N", "Ga", "Ga", "Ga", "Ga", "Ga", "Ga", "N", "N", "N", "N", "N", "N", "Al", "Al", "Al", "Al", "Al", "Al", "N", "N", "N", "N", "N", "N", "Ga", "Ga", "Ga", "Ga", "Ga", "Ga", "N", "N", "N", "N", "N", "N", "Al", "Al", "Al", "Al", "Al", "Al", "N", "N", "N", "N", "N", "N", "Ga", "Ga", "Ga", "Ga", "Ga", "Ga", "N", "N", "N", "N", "N", "N", "Al", "Al", "Al", "Al", "Al", "Al", "N", "N", "N", "N", "N", "N", "Ni", "Ni", "V", "V", "V", "V", "Ni", "Ni", "Ni", "Ni", "Ni", "Ni", "Ni", "Ni", "Ni", "Ni", "Ni", "Ni", "V", "V", "V", "V", "Ni", "Ni", "Ni", "Ni", "Ni", "Ni", "Ni", "Ni", "Ni", "Ni", "Ni", "Ni", "V", "V", "V", "V", "Ni", "Ni", "Ni", "Ni", "Ni", "Ni", "Ni", "Ni", "Ni", "Ni", "Ni", "Ni"], "cartesian_positions_angstrom": [[-6.387, -1.656, -14.688], [-3.284, -2.967, -14.636], [-3.3, 1.11, -14.599], [-0.187, -0.295, -14.472], [-2.294, 3.178, -13.954], [-5.43, 0.457, -13.938], [-2.353, -0.874, -13.876], [-5.502, -3.719, -13.801], [-7.512, -0.281, -13.062], [-4.475, 2.578, -12.981], [-4.523, -1.599, -13.021], [-1.76, 1.235, -12.711], [-6.679, 1.799, -12.375], [-6.653, -2.292, -12.29], [-4.413, 0.446, -11.775], [-2.764, 3.759, -11.69], [-5.862, -4.755, -11.548], [-2.538, -0.815, -11.472], [-6.542, -0.17, -10.643], [-1.374, 0.577, -10.897], [-4.689, 2.484, -10.516], [-4.744, -2.642, -10.58], [-6.332, -1.914, -9.781], [-5.017, 0.724, -9.942], [-7.851, 0.974, -9.918], [-3.034, -1.951, -9.923], [-1.476, 2.341, -10.278], [-3.105, 3.163, -9.848], [-4.727, 0.862, -7.983], [-7.886, 0.908, -7.954], [-3.123, -1.813, -7.96], [-4.697, -2.723, -7.274], [-7.876, -2.68, -7.188], [-3.145, 3.623, -7.928], [-4.718, 2.692, -7.3], [-6.307, 0.019, -7.264], [-9.467, 0.004, -7.323], [-3.132, 0.004, -7.329], [-6.297, -1.813, -7.817], [-1.581, 0.982, -8.026], [-6.295, 0.01, -5.371], [-4.719, 2.716, -5.394], [-4.709, -2.724, -5.374], [-3.141, 0.004, -5.407], [-7.872, -2.716, -5.332], [-0.014, 0.004, -5.402], [-7.875, 0.908, -4.813], [-3.14, -1.812, -4.82], [-6.283, -1.81, -4.802], [-4.714, 0.906, -4.815], [-3.162, 3.641, -4.805], [-1.579, 0.907, -4.808], [-7.864, 0.908, -2.846], [-3.145, -1.816, -2.846], [-6.291, -1.816, -2.846], [-4.718, 0.908, -2.846], [-3.145, 3.632, -2.846], [-1.573, 0.908, -2.846], [-6.291, 0.0, -2.178], [-4.718, 2.724, -2.178], [-4.718, -2.724, -2.178], [-3.145, 0.0, -2.178], [-7.864, -2.724, -2.178], [0.0, 0.0, -2.178], [-6.291, 0.0, -0.286], [-4.718, 2.724, -0.286], [-4.718, -2.724, -0.286], [-3.145, 0.0, -0.286], [-7.864, -2.724, -0.286], [0.0, 0.0, -0.286], [-7.864, 0.908, 0.286], [-3.145, -1.816, 0.286], [-6.291, -1.816, 0.286], [-4.718, 0.908, 0.286], [-3.145, 3.632, 0.286], [-1.573, 0.908, 0.286], [-7.864, 0.908, 2.252], [-3.145, -1.816, 2.252], [-6.291, -1.816, 2.252], [-4.718, 0.908, 2.252], [-3.145, 3.632, 2.252], [-1.573, 0.908, 2.252], [-6.291, 0.0, 2.919], [-4.718, 2.724, 2.919], [-4.718, -2.724, 2.919], [-3.145, 0.0, 2.919], [-7.864, -2.724, 2.919], [0.0, 0.0, 2.919], [-6.289, -0.007, 4.812], [-4.724, 2.72, 4.81], [-4.72, -2.735, 4.807], [-3.147, -0.001, 4.822], [-7.867, -2.732, 4.814], [0.0, -0.005, 4.812], [-7.86, 0.899, 5.389], [-3.155, -1.827, 5.377], [-6.29, -1.828, 5.385], [-4.727, 0.909, 5.388], [-3.151, 3.627, 5.385], [-1.566, 0.903, 5.391], [-3.165, -1.83, 7.332], [-6.296, -1.848, 7.342], [-3.159, 3.634, 7.346], [-7.848, 0.88, 7.35], [-1.55, 0.896, 7.362], [-4.734, 0.916, 7.355], [-3.152, -0.01, 7.93], [-1.593, 2.726, 8.007], [-4.738, 2.743, 8.021], [-6.288, -0.047, 8.017], [-9.402, -0.012, 8.033], [-4.725, -2.755, 8.038], [-3.158, 0.05, 9.797], [-1.638, 2.69, 9.898], [-6.232, -0.099, 9.911], [-4.782, 2.745, 9.934], [-4.728, -2.777, 9.935], [-9.384, 0.014, 9.952], [-1.56, 0.88, 10.274], [-4.726, 0.917, 10.31], [-3.236, -1.745, 10.482], [-3.184, 3.641, 10.54], [-6.336, -1.949, 10.565], [-7.739, 0.87, 10.576], [-1.675, 0.436, 12.087], [-4.419, 1.067, 12.189], [-3.433, -1.147, 12.304], [-6.512, -2.526, 12.46], [-7.061, 0.936, 12.444], [-3.486, 3.818, 12.455], [-5.584, -0.721, 13.414], [-5.932, -4.853, 13.381], [-5.439, 2.905, 13.501], [-2.506, 1.969, 13.525], [-4.672, -2.868, 13.954], [-7.871, -1.382, 13.972], [-1.699, -0.254, 14.311], [-4.538, 1.051, 14.504], [-6.939, 0.578, 15.016], [-6.924, -3.471, 15.041], [-3.756, -1.048, 15.185], [-3.674, 3.265, 15.139], [-5.98, -1.465, 15.812], [-2.756, 1.179, 15.947], [-5.848, 2.499, 15.94], [-9.111, -0.093, 15.84], [-1.826, 3.314, 16.689], [-4.956, 0.48, 16.799], [-4.972, -3.465, 16.625], [-1.809, -0.836, 16.739], [-0.848, 1.262, 17.506], [-3.996, -1.519, 17.595], [-7.193, -0.08, 17.482], [-4.0, 2.578, 17.549], [-6.221, -2.121, 18.313], [-3.042, 0.546, 18.375], [-6.198, 1.898, 18.368], [-3.067, 4.664, 18.334], [-5.255, -0.123, 19.219], [-2.095, 2.641, 19.137], [-2.103, -1.479, 19.175], [-5.257, -4.153, 19.114], [-7.463, -0.744, 19.955], [-4.286, 1.949, 19.959], [-4.293, -2.139, 20.006], [-1.142, 0.61, 19.942], [-6.491, -2.782, 20.744], [-3.328, -0.088, 20.787], [-6.497, 1.278, 20.773], [-3.355, 4.019, 20.752], [-5.528, -0.779, 21.638], [-2.373, 1.991, 21.55], [-5.555, 3.323, 21.606], [-8.699, 0.639, 21.586]]}}], "notes_on_the_results": {"notes": ["in cells 3 and 4 the two interfaces together hold much more N than the semiconductor's formula gives, as the search could add and remove atoms; a real contact with less N to draw on could have another barrier", "the search could add or remove atoms at the chemical potentials given, as if from a reservoir, and the interface energy includes what that gained; had the two crystals been their only source, with pure elements left over or the alloy's proportions shifted, the same cells would give 2.57 J/m², or less if those elements reacted in turn"]}, "run_times": ["structure search with the learned potential PET-MAD, 5 runs (174 to 225 atoms): 1,041 to 1,534 s each on 16 vCPUs (AMD EPYC).", "r²SCAN relaxation in our DFT code, 4 runs (174 to 225 atoms): 363 to 795 s each on 16 vCPUs (AMD EPYC).", "r²SCAN single point in our DFT code (204 atoms): 2,256 s on 16 vCPUs (AMD EPYC).", "r²SCAN single point in our DFT code, 2 runs (222 to 225 atoms): 236 to 299 s each on 60 vCPUs (Intel Xeon).", "r²SCAN single point in our DFT code (174 atoms): 267 s on 16 vCPUs (AMD EPYC)."]}